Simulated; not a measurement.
{"formula": "Ca2HgBr6", "space_group": "C2/m", "property": "spin–orbit splittings at the band edges", "method": {"name": "r²SCAN with spin–orbit coupling", "program": "dft", "known_error": "In our tests on 11 semiconductors with no atom heavier than tellurium, r²SCAN's split-off energies were typically 5% under the measured ones (in Carrier and Wei, arXiv:cond-mat/0403409), while its gaps are usually too narrow, and its spin splittings have had only one test against measurement (Sakano et al., arXiv:1205.3005)."}, "notes": ["The bands, and so the gap, were made self-consistent with spin–orbit coupling, with no atom moved.", "The crystal has an inversion, which with time reversal keeps every level twofold, so no band's spins are split.", "Coordinates of k are in the reciprocal axes of the conventional cell.", "The remaining notes are on the crystal's structure and ground state.", "The gap of a halide in r²SCAN+rVV10 is typically 25 to 35% too narrow, by our tests."], "structure": {"cell": {"a": 14.432, "b": 4.159, "c": 9.563, "beta": 102}, "sites": [["Ca", "4i", 0.3362, 0, 0.6698], ["Hg", "2a", 0, 0, 0], ["Br", "4i", 0.0226, 0, 0.302], ["Br", "4i", 0.3047, 0, 0.361], ["Br", "4i", 0.3633, 0, 0.9788]], "relaxed_in": "r²SCAN+rVV10", "starting_structure": "a calculated one from the Alexandria database"}, "values": {"r²SCAN_gap_without_the_coupling_eV": 2.38, "r²SCAN_gap_with_the_coupling_eV": 2.31, "valence_top_at": "zone-boundary point k = (1, 0, −0.5)", "conduction_bottom_at": "Γ", "valence_spin_splitting_meV": 0, "valence_spin_splitting_coefficient_α_eV_Å": 0, "conduction_spin_splitting_meV": 0, "conduction_spin_splitting_coefficient_α_eV_Å": 0}, "ground_state": {"method": "r²SCAN+rVV10", "program": "dft", "energy_above_hull_meV_per_atom": 17, "magnetic_order": "none"}, "notes_on_the_results": {"notes": ["Without the coupling, neither edge is a threefold level that lies clear of the other bands, so no split-off energy is given."]}, "run_times": {"this_property": ["r²SCAN single point, 2 runs (9 atoms): 9 s (36 k-points) and 31 s (144 k-points) on 4 vCPUs (Intel Xeon).", "r²SCAN single point with band energies (9 atoms, 36 k-points, bands at 86 k-points): 8 s on 16 vCPUs (Intel Xeon).", "r²SCAN single point with band energies (9 atoms, 36 k-points, bands at 43 k-points): 17 s on 4 vCPUs (Intel Xeon).", "r²SCAN+SOC single point with band energies (9 atoms, 36 k-points, with a search for the band edges over many further k-points): 13 s on 16 vCPUs (Intel Xeon).", "Together these used 9.4 vCPU-minutes."]}}